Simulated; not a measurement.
{"title": "Diffusion of Na through Ni₃Si, by Ni vacancies", "series": ["Guests in Ni₃Si, on the Ni site", "Na in silicides, on a metal's site"], "method": "Plane-wave PAW DFT in our DFT code, in a neutral periodic cell of the ideal crystal, of fixed size, at 0 K, with no zero-point energy or spin–orbit coupling. The learned potential PET-MAD-S 1.6 proposed starting structures, and gives none of the values. r²SCAN relaxed them with quicker settings: a 2×2×2 k-mesh, a smearing of 0.2 eV, coarser grids, larger cores for a host's late metals, and plane waves that fade out around 390 eV. r²SCAN's energies are single points at those structures, on a 7×7×7 mesh (interpolated from a coarser one) with that cutoff at 510 eV and a search for lower electronic and magnetic states, and are extrapolated from a smearing of 0.1 eV to none. PBEsol, RPBE and optB86b-vdW gave single points on the coarse mesh, with spin only where r²SCAN has moments and with those structures stretched to each one's own lattice, and take r²SCAN's correction for the mesh.", "search": "The potential found 11 forms and tried 71 paths between them. r²SCAN then made 10 relaxations, screened the saddles that could matter by single points, and made 2 climbing-image elastic bands, from bent starts. No saddle's vibrations were calculated. The search allows one vacancy, within 4.5 Å of the guest, and at most one host atom on a wrong site, so it leaves out clusters of vacancies. This is diffusion through the perfect lattice, while in a real film grain boundaries are often much faster.", "definitions": "The migration barrier is the highest saddle of the lowest path found on which the guest can travel without end, over the defect's lowest form. The pair has to travel as a whole, so the vacancy must also get round the guest, or leave it and come back. A binding energy is positive where the two attract. The activation energies are the highest saddle over the lone guest on its site, with and without the cost of making the vacancy, and hold at low temperature while few guests are paired. But where a vacancy costs less than the binding energy, most guests on these sites are paired in equilibrium, so the one with equilibrium vacancies counts from the pair, and equals the migration barrier. Clusters aren't allowed for. A guest that prefers another sort of site has to pay that difference too. A removed host atom goes to a reservoir at either of two limits. Each is where the host meets that pure element (face-centred cubic Ni; diamond-cubic Si) or, if that comes first, where the other element's vacancies cost nothing. Each method has its own limits, which are named as in r²SCAN. These are outer bounds, which ignore antisites, the host's other compounds and any that the guest would form. A relaxation volume is by how much the defect would swell a free crystal, and directions are on the conventional cell's three axes.", "known_errors": "Against measurements, the main method's activation energies with equilibrium vacancies, taken at a pure element's chemical potential or midway between the two and not at these records' narrower limits, were 51% off on average (2.25 eV, and at worst 101% too high, for Mo in MoSi₂) for 10 cases in TiC, ZrC, NbC, NiAl, MoSi₂, TiSi₂, CoSi₂ and TiN, and 9 were too high. That misses our mark for the values. The other functionals erred alike. The cell's size and the search's limits explain a part. The rest, which wasn't tested, is probably that real samples are off stoichiometry, and diffuse by clusters of defects or along boundaries. So diffusion in a real film may be many decades faster. The barrier wasn't checked apart from the other terms. In tests, a final mesh 1.6 times as dense moved 9 barriers by 0.01 eV on average (0.4% of their size, and 0.03 eV at most), and 21 vacancies' formation energies by 0.03 eV on average (1.4% of their size, and 0.13 eV at most). Cells of twice the size moved 14 barriers by 0.09 eV on average (3.0% of their size, and 0.39 eV at most), and 12 vacancies' formation energies by 0.07 eV on average (2.3% of their size, and 0.29 eV at most). VASP in our DFT code's place moved 7 barriers by 0.01 eV on average (0.3% of their size, and 0.02 eV at most), and 4 vacancies' formation energies by 0.01 eV on average (0.3% of their size, and 0.02 eV at most). The search can miss a lower path or form. Of 53 routes that a test searched again, twice as hard and with other potentials, 4 ended with a saddle or a resting form over 0.1 eV lower, and 2 with one that much higher, by up to 23% of the barrier. Binding energies are less sure in proportion. The denser mesh moved 7 of them by 0.03 eV on average (9% of their size, and 0.06 eV at most), and the larger cells moved 10 by 0.04 eV (10%, and 0.14 eV at most).", "doubts": ["Some of these results are doubtful; see the notes after them."], "host": {"name": "Ni₃Si", "structure": "Cu₃Au type", "space_group": "Pm-3m (221)", "r²SCAN lattice constants, Å": [3.464, 3.464, 3.464], "r²SCAN bulk modulus, GPa": 240, "supercell": "108 sites, at least 10.39 Å from their images", "formation energy, eV per atom": {"r²SCAN": -0.43, "PBEsol": -0.53, "RPBE": -0.43, "optB86b-vdW": -0.45}, "r²SCAN mean Bader charges, e": {"Ni": -0.16, "Si": 0.47}, "r²SCAN chemical potentials, in eV from the pure elements'": {"Ni-rich": {"Ni": 0.0, "Si": -1.74}, "Si-rich": {"Ni": -0.58, "Si": 0.0}}}, "values": {"migration barrier, eV": {"r²SCAN": 1.39, "PBEsol": 1.34, "RPBE": 1.2, "optB86b-vdW": 1.21}, "vacancy's formation energy, eV": {"against pure Ni": {"r²SCAN": 1.57, "PBEsol": 1.7, "RPBE": 1.43, "optB86b-vdW": 1.56}, "Ni-rich": {"r²SCAN": 1.57, "PBEsol": 1.7, "RPBE": 1.43, "optB86b-vdW": 1.56}, "Si-rich": {"r²SCAN": 0.99, "PBEsol": 1.0, "RPBE": 0.86, "optB86b-vdW": 0.96}}, "activation energy with equilibrium vacancies, eV": {"Ni-rich": {"r²SCAN": 2.41, "PBEsol": 2.52, "RPBE": 2.09, "optB86b-vdW": 2.28}, "Si-rich": {"r²SCAN": 1.83, "PBEsol": 1.82, "RPBE": 1.53, "optB86b-vdW": 1.67}}, "binding energy of the lowest pair, eV": {"r²SCAN": 0.55, "PBEsol": 0.52, "RPBE": 0.54, "optB86b-vdW": 0.49}, "activation energy at a fixed concentration of vacancies, eV": {"r²SCAN": 0.84, "PBEsol": 0.82, "RPBE": 0.66, "optB86b-vdW": 0.72}, "r²SCAN binding energy of a pair 4.24 Å apart, partly with the quicker settings, eV": 0.01, "the path's highest hop that moves the guest": {"in which": "an atom of Ni moves 2.77 Å and the guest moves 1.66 Å", "its top over the lowest pair, eV": {"r²SCAN": 1.36, "PBEsol": 1.33, "RPBE": 1.14, "optB86b-vdW": 1.2}}, "directions": "That barrier is for travel in all three dimensions.", "agreement": "r²SCAN, PBEsol, RPBE and optB86b-vdW put the migration barrier from 1.20 to 1.39 eV, a spread of 14% of r²SCAN's value."}, "rates": {"about": "Each is log₁₀ of a rate in s⁻¹, as ν exp(−E/kT) with that functional's energy. ν is 4.7 THz, the frequency in a sine-shaped well of the limiting hop's r²SCAN height, length and mass. That leaves out the entropy and the number of equivalent hops, which can add two or more decades, and an error of 0.1 eV is 0.75 decades at 400 °C.", "one pair's passages over the highest saddle": {"100 °C": {"r²SCAN": -6.1, "PBEsol": -5.5, "RPBE": -3.6, "optB86b-vdW": -3.7}, "400 °C": {"r²SCAN": 2.3, "PBEsol": 2.6, "RPBE": 3.7, "optB86b-vdW": 3.6}, "800 °C": {"r²SCAN": 6.1, "PBEsol": 6.4, "RPBE": 7.0, "optB86b-vdW": 7.0}}}, "the lowest form, in r²SCAN": {"form": "The guest is on a site of Ni, 0.57 Å from its centre. Empty site: Ni (1.9 Å from the guest).", "guest's nearest atoms' distances, Å": {"Ni": [2.4, 2.4, 2.54, 2.58, 2.74, 2.74, 2.94, 3.0, 3.04], "Si": [2.52, 2.52, 2.82, 2.82]}, "guest's Bader charge, e": 0.74, "guest's Bader volume, Å³": 6.4, "guest's moment, μB": 0.0, "relaxation volume, Å³": 5.1, "atoms around the guest (x y z from it, Å)": "Ni -1.85 0.48 1.45; Ni 1.85 0.48 1.45; Si 1.95 -1.51 -0.53; Si -1.95 -1.51 -0.53; Ni 0.00 2.15 1.34; Ni 0.00 -1.37 -2.19; Ni 1.72 0.36 -2.11; Ni -1.72 0.36 -2.11; Si 1.77 2.16 -0.38; Si -1.77 2.16 -0.38; Ni 0.00 2.09 -2.06; Ni 0.00 -2.97 -0.42; Ni 0.00 0.35 3.02; Ni 3.43 0.39 -0.41; Ni -3.43 0.39 -0.41"}, "the highest saddle, in r²SCAN": {"on a hop in which": "an atom of Ni moves 2.28 Å", "that atom's nearest atoms' distances, Å": {"Si": [2.24, 2.25], "Ni": [2.32, 2.32, 2.6, 2.67, 2.76], "Na": [2.53]}, "guest's nearest atoms' distances, Å": {"Ni": [2.45, 2.45, 2.48, 2.49, 2.53, 2.55, 2.55, 2.58], "Si": [2.62, 2.62, 2.63, 2.63]}, "guest's Bader charge, e": 0.73, "guest's Bader volume, Å³": 5.9, "guest's moment, μB": 0.0, "relaxation volume, Å³": 5.8, "atoms around the guest (x y z from it, Å)": "Ni 0.02 1.76 1.70; Ni 0.02 -1.76 1.70; Ni 1.75 0.00 -1.76; Ni -1.80 0.00 1.71; Ni 2.42 0.00 0.75; Ni -0.05 1.76 -1.85; Ni -0.05 -1.76 -1.85; Ni -1.80 0.00 -1.84; Si -1.88 1.82 -0.09; Si -1.88 -1.82 -0.09; Si 1.76 1.95 -0.14; Si 1.76 -1.95 -0.14; Ni 0.02 0.00 3.36; Ni -0.05 3.43 -0.09; Ni -0.05 -3.43 -0.09; Ni -3.47 0.00 -0.08"}, "path": {"about": "Energies here are r²SCAN's with the quicker settings, over form A, which is the lowest with the final ones. These hops can be repeated without end, and each round advances the guest by 2.0 Å along [1 -1 1] on average.", "forms": {"A": {"energy, eV": 0.0, "form": "The guest is on a site of Ni, 0.57 Å from its centre. Empty site: Ni (1.9 Å from the guest)."}, "B": {"energy, eV": 0.65, "form": "The guest is on a site of Ni, 0.05 Å from its centre. Empty site: Ni (3.5 Å from the guest)."}}, "hops": [{"from": "A", "to": "B", "in which": "an atom of Ni moves 2.28 Å", "top, eV": 1.39}, {"from": "B", "to": "A", "in which": "an atom of Ni moves 2.28 Å", "top, eV": 1.39}, {"from": "A", "to": "A", "in which": "an atom of Ni moves 2.77 Å and the guest moves 1.66 Å", "top, eV": 1.38}]}, "notes_on_the_results": {"doubts": ["A host atom's hop limits the path, and atoms can take wrong sites well under its top. Cycles with two host atoms on wrong sites weren't tried, so the barrier is an upper bound."]}, "run_times": ["r²SCAN relaxation of the perfect supercell, in our DFT code (108 atoms): 38 s on 16 vCPUs (AMD EPYC).", "r²SCAN single points at the full cutoff, on the fine mesh with a search for lower electronic states, and on the coarse mesh, in our DFT code, 6 runs (107 to 108 atoms): 54 to 80 s each on one H100.", "single points in PBEsol, RPBE, optB86b-vdW, in our DFT code, 4 runs (107 to 108 atoms): 15 to 33 s each on one H100.", "relaxations of a reference crystal or molecule in each functional, in our DFT code, 8 runs (1 to 8 atoms): 6 to 20 s each on 8 vCPUs (AMD EPYC).", "a search for forms and paths with the learned potential PET-MAD-S 1.6, which only proposes structures (107 atoms): 825 s on 8 vCPUs (Intel Xeon).", "a stretch of the search for the lowest path, which is many r²SCAN relaxations and elastic bands, in our DFT code (107 atoms): 49 s on one H100.", "a search for single sites' forms with the learned potential PET-MAD-S 1.6, which only proposes structures, 2 runs (107 to 108 atoms): 186 to 270 s each on 4 vCPUs (AMD EPYC, Intel Xeon).", "r²SCAN relaxations of one site, in our DFT code, 2 runs (107 to 108 atoms): 65 to 102 s each on 8 vCPUs (AMD EPYC, Intel Xeon 6975P-C)."]}